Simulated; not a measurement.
{"series": "A radical breaks one of a surface atom's bonds (the etchant: H; the surface: α-cristobalite SiO₂(101) with 4.9 single silanols per nm²; the site: 1; the bond: to *CH₂ (a back bond); the atom's end groups: F; the atom's bonds to the solid: 3; the atom's replaced neighbours: 1 CH₂)", "what_changes": "the atom that the radical attacks", "about": "These values are gathered from the members' own records, and the series may have further members that aren't given here. A pair of members is compared in the methods that have both. The methods disagree on it if two put it in opposite orders, each by more than any stated margin, and it's otherwise too close to tell if one is within that margin. Signs are counted likewise. A percentage is null where the mean size is within the margin. Agreement between methods doesn't show that they're right.", "quantities": [{"quantity": "the barrier from the lowest earlier minimum on the surface to the saddle, in eV", "methods_and_checks": ["Plane-wave PAW DFT on slabs in the DFT code, with no zero-point terms. A learned potential proposed the structures, r²SCAN+rVV10 converged them, and any other method is a single point on those. For five abstractions of H from silanes and germane by H or Br atoms in the gas, whose measured activation energies are 0.03 to 0.22 eV, r²SCAN+rVV10 and HSE06-D3(BJ) gave no barrier, and CCSD(T) on r²SCAN+rVV10's paths was 67% too low, so all missed our mark. The highest step of one atom's removal didn't predict the measured activation energies of eight whole etches of Si and SiO₂, and missed our mark. Three of those, all by halogens or their atoms, had a stage for which no path to a stable product was found, and the other five were off by 0.8 eV on average (about 80%). RPBE has no dispersion term, so can put a state that dispersion binds, as it does a large adsorbed molecule, far too high. The methods' agreement is therefore also counted without it. A value “on a cluster” is a hybrid's on the slab, corrected to the named method on a cluster that is cut from it, and so isn't independent of that hybrid's."], "members": [{"member": "its neighbour", "note": "Its own record lists a doubt. The path's end has H114 on the far side of C85 from the bond that parted. Its path was found by leading the etchant in along one line, and a free one may react elsewhere first.", "r²SCAN+rVV10": 1.23, "CCSD(T) on a cluster": 1.5, "HSE06-D3(BJ)": 1.35, "rev-vdW-DF2": 1.08, "RPBE": 1.18, "ωB97M-V": 1.45}, {"member": "the reacting one", "note": "Its own record lists a doubt.", "r²SCAN+rVV10": 0.78, "CCSD(T) on a cluster": 1.02, "HSE06-D3(BJ)": 0.93, "rev-vdW-DF2": 0.7, "RPBE": 0.84, "ωB97M-V": 0.94}], "agreement": {"margin": 0.03, "all methods but CCSD(T) on a cluster and RPBE": {"on_each_member's_sign": {"agree": 2, "disagree": 0}, "on_each_pair's_order": {"agree": 1, "disagree": 0}}, "all methods": {"on_each_member's_sign": {"agree": 2, "disagree": 0}, "on_each_pair's_order": {"agree": 1, "disagree": 0}}, "HSE06-D3(BJ) against r²SCAN+rVV10": {"on_each_member's_sign": {"agree": 2, "disagree": 0}, "on_each_pair's_order": {"agree": 1, "disagree": 0}, "mean_difference": 0.135, "mean_absolute_difference_as_percent_of_the_mean_size": 13.4, "mean_absolute_difference_in_changes_between_members_as_percent_of_their_mean_size": 6.7}, "rev-vdW-DF2 against r²SCAN+rVV10": {"on_each_member's_sign": {"agree": 2, "disagree": 0}, "on_each_pair's_order": {"agree": 1, "disagree": 0}, "mean_difference": -0.115, "mean_absolute_difference_as_percent_of_the_mean_size": 11.4, "mean_absolute_difference_in_changes_between_members_as_percent_of_their_mean_size": 15.6}, "ωB97M-V against r²SCAN+rVV10": {"on_each_member's_sign": {"agree": 2, "disagree": 0}, "on_each_pair's_order": {"agree": 1, "disagree": 0}, "mean_difference": 0.19, "mean_absolute_difference_as_percent_of_the_mean_size": 18.9, "mean_absolute_difference_in_changes_between_members_as_percent_of_their_mean_size": 13.3}, "CCSD(T) on a cluster against r²SCAN+rVV10": {"on_each_member's_sign": {"agree": 2, "disagree": 0}, "on_each_pair's_order": {"agree": 1, "disagree": 0}, "mean_difference": 0.255, "mean_absolute_difference_as_percent_of_the_mean_size": 25.4, "mean_absolute_difference_in_changes_between_members_as_percent_of_their_mean_size": 6.7}, "RPBE against r²SCAN+rVV10": {"on_each_member's_sign": {"agree": 2, "disagree": 0}, "on_each_pair's_order": {"agree": 1, "disagree": 0}, "mean_difference": 0.005, "mean_absolute_difference_as_percent_of_the_mean_size": 5.5, "mean_absolute_difference_in_changes_between_members_as_percent_of_their_mean_size": 24.4}}}, {"quantity": "the largest rise on the whole way from the reactants to the products, any desorption included, in eV", "methods_and_checks": ["Plane-wave PAW DFT on slabs in the DFT code, with no zero-point terms. A learned potential proposed the structures, r²SCAN+rVV10 converged them, and any other method is a single point on those. For five abstractions of H from silanes and germane by H or Br atoms in the gas, whose measured activation energies are 0.03 to 0.22 eV, r²SCAN+rVV10 and HSE06-D3(BJ) gave no barrier, and CCSD(T) on r²SCAN+rVV10's paths was 67% too low, so all missed our mark. The highest step of one atom's removal didn't predict the measured activation energies of eight whole etches of Si and SiO₂, and missed our mark. Three of those, all by halogens or their atoms, had a stage for which no path to a stable product was found, and the other five were off by 0.8 eV on average (about 80%). RPBE has no dispersion term, so can put a state that dispersion binds, as it does a large adsorbed molecule, far too high. The methods' agreement is therefore also counted without it. A value “on a cluster” is a hybrid's on the slab, corrected to the named method on a cluster that is cut from it, and so isn't independent of that hybrid's."], "members": [{"member": "its neighbour", "note": "Its own record lists a doubt. The path's end has H114 on the far side of C85 from the bond that parted. Its path was found by leading the etchant in along one line, and a free one may react elsewhere first.", "r²SCAN+rVV10": 1.23, "CCSD(T) on a cluster": 1.5, "HSE06-D3(BJ)": 1.35, "rev-vdW-DF2": 1.08, "RPBE": 1.28, "ωB97M-V": 1.5}, {"member": "the reacting one", "note": "Its own record lists a doubt.", "r²SCAN+rVV10": 0.78, "CCSD(T) on a cluster": 1.02, "HSE06-D3(BJ)": 0.93, "rev-vdW-DF2": 0.7, "RPBE": 0.9, "ωB97M-V": 0.98}], "agreement": {"margin": 0.03, "all methods but CCSD(T) on a cluster and RPBE": {"on_each_member's_sign": {"agree": 2, "disagree": 0}, "on_each_pair's_order": {"agree": 1, "disagree": 0}}, "all methods": {"on_each_member's_sign": {"agree": 2, "disagree": 0}, "on_each_pair's_order": {"agree": 1, "disagree": 0}}, "HSE06-D3(BJ) against r²SCAN+rVV10": {"on_each_member's_sign": {"agree": 2, "disagree": 0}, "on_each_pair's_order": {"agree": 1, "disagree": 0}, "mean_difference": 0.135, "mean_absolute_difference_as_percent_of_the_mean_size": 13.4, "mean_absolute_difference_in_changes_between_members_as_percent_of_their_mean_size": 6.7}, "rev-vdW-DF2 against r²SCAN+rVV10": {"on_each_member's_sign": {"agree": 2, "disagree": 0}, "on_each_pair's_order": {"agree": 1, "disagree": 0}, "mean_difference": -0.115, "mean_absolute_difference_as_percent_of_the_mean_size": 11.4, "mean_absolute_difference_in_changes_between_members_as_percent_of_their_mean_size": 15.6}, "ωB97M-V against r²SCAN+rVV10": {"on_each_member's_sign": {"agree": 2, "disagree": 0}, "on_each_pair's_order": {"agree": 1, "disagree": 0}, "mean_difference": 0.235, "mean_absolute_difference_as_percent_of_the_mean_size": 23.4, "mean_absolute_difference_in_changes_between_members_as_percent_of_their_mean_size": 15.6}, "CCSD(T) on a cluster against r²SCAN+rVV10": {"on_each_member's_sign": {"agree": 2, "disagree": 0}, "on_each_pair's_order": {"agree": 1, "disagree": 0}, "mean_difference": 0.255, "mean_absolute_difference_as_percent_of_the_mean_size": 25.4, "mean_absolute_difference_in_changes_between_members_as_percent_of_their_mean_size": 6.7}, "RPBE against r²SCAN+rVV10": {"on_each_member's_sign": {"agree": 2, "disagree": 0}, "on_each_pair's_order": {"agree": 1, "disagree": 0}, "mean_difference": 0.085, "mean_absolute_difference_as_percent_of_the_mean_size": 8.5, "mean_absolute_difference_in_changes_between_members_as_percent_of_their_mean_size": 15.6}}}, {"quantity": "the saddle's energy from the gas, in eV", "methods_and_checks": ["Plane-wave PAW DFT on slabs in the DFT code, with no zero-point terms. A learned potential proposed the structures, r²SCAN+rVV10 converged them, and any other method is a single point on those. For five abstractions of H from silanes and germane by H or Br atoms in the gas, whose measured activation energies are 0.03 to 0.22 eV, r²SCAN+rVV10 and HSE06-D3(BJ) gave no barrier, and CCSD(T) on r²SCAN+rVV10's paths was 67% too low, so all missed our mark. The highest step of one atom's removal didn't predict the measured activation energies of eight whole etches of Si and SiO₂, and missed our mark. Three of those, all by halogens or their atoms, had a stage for which no path to a stable product was found, and the other five were off by 0.8 eV on average (about 80%). RPBE has no dispersion term, so can put a state that dispersion binds, as it does a large adsorbed molecule, far too high. The methods' agreement is therefore also counted without it. A value “on a cluster” is a hybrid's on the slab, corrected to the named method on a cluster that is cut from it, and so isn't independent of that hybrid's."], "members": [{"member": "its neighbour", "note": "Its own record lists a doubt. The path's end has H114 on the far side of C85 from the bond that parted. Its path was found by leading the etchant in along one line, and a free one may react elsewhere first.", "r²SCAN+rVV10": 1.15, "CCSD(T) on a cluster": 1.5, "HSE06-D3(BJ)": 1.33, "rev-vdW-DF2": 1.02, "RPBE": 1.28, "ωB97M-V": 1.5}, {"member": "the reacting one", "note": "Its own record lists a doubt.", "r²SCAN+rVV10": 0.71, "CCSD(T) on a cluster": 1.02, "HSE06-D3(BJ)": 0.9, "rev-vdW-DF2": 0.64, "RPBE": 0.9, "ωB97M-V": 0.98}], "agreement": {"margin": 0.03, "all methods but CCSD(T) on a cluster and RPBE": {"on_each_member's_sign": {"agree": 2, "disagree": 0}, "on_each_pair's_order": {"agree": 1, "disagree": 0}}, "all methods": {"on_each_member's_sign": {"agree": 2, "disagree": 0}, "on_each_pair's_order": {"agree": 1, "disagree": 0}}, "HSE06-D3(BJ) against r²SCAN+rVV10": {"on_each_member's_sign": {"agree": 2, "disagree": 0}, "on_each_pair's_order": {"agree": 1, "disagree": 0}, "mean_difference": 0.185, "mean_absolute_difference_as_percent_of_the_mean_size": 19.9, "mean_absolute_difference_in_changes_between_members_as_percent_of_their_mean_size": 2.3}, "rev-vdW-DF2 against r²SCAN+rVV10": {"on_each_member's_sign": {"agree": 2, "disagree": 0}, "on_each_pair's_order": {"agree": 1, "disagree": 0}, "mean_difference": -0.1, "mean_absolute_difference_as_percent_of_the_mean_size": 10.8, "mean_absolute_difference_in_changes_between_members_as_percent_of_their_mean_size": 13.6}, "ωB97M-V against r²SCAN+rVV10": {"on_each_member's_sign": {"agree": 2, "disagree": 0}, "on_each_pair's_order": {"agree": 1, "disagree": 0}, "mean_difference": 0.31, "mean_absolute_difference_as_percent_of_the_mean_size": 33.3, "mean_absolute_difference_in_changes_between_members_as_percent_of_their_mean_size": 18.2}, "CCSD(T) on a cluster against r²SCAN+rVV10": {"on_each_member's_sign": {"agree": 2, "disagree": 0}, "on_each_pair's_order": {"agree": 1, "disagree": 0}, "mean_difference": 0.33, "mean_absolute_difference_as_percent_of_the_mean_size": 35.5, "mean_absolute_difference_in_changes_between_members_as_percent_of_their_mean_size": 9.1}, "RPBE against r²SCAN+rVV10": {"on_each_member's_sign": {"agree": 2, "disagree": 0}, "on_each_pair's_order": {"agree": 1, "disagree": 0}, "mean_difference": 0.16, "mean_absolute_difference_as_percent_of_the_mean_size": 17.2, "mean_absolute_difference_in_changes_between_members_as_percent_of_their_mean_size": 13.6}}}, {"quantity": "the adsorption energy, in eV", "methods_and_checks": ["Plane-wave PAW DFT on slabs in the DFT code, with no zero-point terms. A learned potential proposed the structures, r²SCAN+rVV10 converged them, and any other method is a single point on those. For five abstractions of H from silanes and germane by H or Br atoms in the gas, whose measured activation energies are 0.03 to 0.22 eV, r²SCAN+rVV10 and HSE06-D3(BJ) gave no barrier, and CCSD(T) on r²SCAN+rVV10's paths was 67% too low, so all missed our mark. The highest step of one atom's removal didn't predict the measured activation energies of eight whole etches of Si and SiO₂, and missed our mark. Three of those, all by halogens or their atoms, had a stage for which no path to a stable product was found, and the other five were off by 0.8 eV on average (about 80%). RPBE has no dispersion term, so can put a state that dispersion binds, as it does a large adsorbed molecule, far too high. The methods' agreement is therefore also counted without it. A value “on a cluster” is a hybrid's on the slab, corrected to the named method on a cluster that is cut from it, and so isn't independent of that hybrid's."], "members": [{"member": "its neighbour", "note": "Its own record lists a doubt. The path's end has H114 on the far side of C85 from the bond that parted.", "r²SCAN+rVV10": -0.08, "CCSD(T) on a cluster": 0.01, "HSE06-D3(BJ)": -0.02, "rev-vdW-DF2": -0.06, "RPBE": 0.09, "ωB97M-V": 0.05}, {"member": "the reacting one", "note": "Its own record lists a doubt.", "r²SCAN+rVV10": -0.07, "CCSD(T) on a cluster": 0.01, "HSE06-D3(BJ)": -0.03, "rev-vdW-DF2": -0.06, "RPBE": 0.06, "ωB97M-V": 0.04}], "agreement": {"margin": 0.03, "all methods but CCSD(T) on a cluster and RPBE": {"on_each_member's_sign": {"agree": 0, "disagree": 2}, "on_each_pair's_order": {"agree": 0, "disagree": 0, "too_close_to_tell": 1}}, "all methods": {"on_each_member's_sign": {"agree": 0, "disagree": 2}, "on_each_pair's_order": {"agree": 0, "disagree": 0, "too_close_to_tell": 1}}, "HSE06-D3(BJ) against r²SCAN+rVV10": {"on_each_member's_sign": {"agree": 0, "disagree": 0, "too_close_to_tell": 2}, "on_each_pair's_order": {"agree": 0, "disagree": 0, "too_close_to_tell": 1}, "mean_difference": 0.05, "mean_absolute_difference_as_percent_of_the_mean_size": 66.7, "mean_absolute_difference_in_changes_between_members_as_percent_of_their_mean_size": null}, "rev-vdW-DF2 against r²SCAN+rVV10": {"on_each_member's_sign": {"agree": 2, "disagree": 0}, "on_each_pair's_order": {"agree": 0, "disagree": 0, "too_close_to_tell": 1}, "mean_difference": 0.015, "mean_absolute_difference_as_percent_of_the_mean_size": 20.0, "mean_absolute_difference_in_changes_between_members_as_percent_of_their_mean_size": null}, "ωB97M-V against r²SCAN+rVV10": {"on_each_member's_sign": {"agree": 0, "disagree": 2}, "on_each_pair's_order": {"agree": 0, "disagree": 0, "too_close_to_tell": 1}, "mean_difference": 0.12, "mean_absolute_difference_as_percent_of_the_mean_size": 160.0, "mean_absolute_difference_in_changes_between_members_as_percent_of_their_mean_size": null}, "CCSD(T) on a cluster against r²SCAN+rVV10": {"on_each_member's_sign": {"agree": 0, "disagree": 0, "too_close_to_tell": 2}, "on_each_pair's_order": {"agree": 0, "disagree": 0, "too_close_to_tell": 1}, "mean_difference": 0.085, "mean_absolute_difference_as_percent_of_the_mean_size": 113.3, "mean_absolute_difference_in_changes_between_members_as_percent_of_their_mean_size": null}, "RPBE against r²SCAN+rVV10": {"on_each_member's_sign": {"agree": 0, "disagree": 2}, "on_each_pair's_order": {"agree": 0, "disagree": 0, "too_close_to_tell": 1}, "mean_difference": 0.15, "mean_absolute_difference_as_percent_of_the_mean_size": 200.0, "mean_absolute_difference_in_changes_between_members_as_percent_of_their_mean_size": null}}}]}